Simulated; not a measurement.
{"formula": "Na3PaI2Cl6", "space_group": "C2/m", "property": "spin–orbit splittings at the band edges", "method": {"name": "r²SCAN with spin–orbit coupling", "program": "dft", "known_error": "In our tests on 11 semiconductors with no atom heavier than tellurium, r²SCAN's split-off energies were typically 5% under the measured ones (in Carrier and Wei, arXiv:cond-mat/0403409), while its gaps are usually too narrow, and its spin splittings have had only one test against measurement (Sakano et al., arXiv:1205.3005)."}, "notes": ["The bands, and so the gap, were made self-consistent with spin–orbit coupling, with no atom moved.", "The crystal has an inversion, which with time reversal keeps every level twofold, so no band's spins are split.", "Coordinates of k are in the reciprocal axes of the conventional cell.", "The remaining notes are on the crystal's structure and ground state.", "Few compounds of Pa have been made, so a missing competing phase is likelier than usual.", "Where empty 5f levels set the gap, that in r²SCAN+rVV10 can be far narrower than a hybrid functional's, and we haven't tested it against measurement.", "With spin–orbit coupling a gap in r²SCAN+rVV10 is usually too narrow, so it needn't be nearer the real one than the gap without."], "values": {"r²SCAN_gap_without_the_coupling_eV": 1.06, "r²SCAN_gap_with_the_coupling_eV": 0.72, "valence_top_at": "Γ", "conduction_bottom_at": "near k = (0, 0.33, 0)", "valence_spin_splitting_meV": 0, "valence_spin_splitting_coefficient_α_eV_Å": 0, "conduction_spin_splitting_meV": 0, "conduction_spin_splitting_coefficient_α_eV_Å": 0}, "structure": {"cell": {"a": 14.997, "b": 8.287, "c": 6.002, "beta": 88.33}, "sites": [["Na", "2a", 0, 0, 0], ["Na", "4f", 0.25, 0.25, 0.5], ["Pa", "2d", 0, 0.5, 0.5], ["I", "4i", 0.1791, 0, 0.1979], ["Cl", "4i", 0.3561, 0, 0.7376], ["Cl", "8j", 0.07, 0.2806, 0.7398]], "relaxed_in": "r²SCAN+rVV10", "starting_structure": "a calculated one from the Alexandria database"}, "ground_state": {"method": "r²SCAN+rVV10", "program": "dft", "energy_above_hull_meV_per_atom": 55, "magnetic_order": "none"}, "notes_on_the_results": {"notes": ["Without the coupling, neither edge is a threefold level that lies clear of the other bands, so no split-off energy is given."]}, "run_times": {"this_property": ["r²SCAN single point, 2 runs (12 atoms): 5 s (24 k-points) and 12 s (120 k-points) on 4 vCPUs (AMD EPYC).", "r²SCAN single point with band energies (12 atoms, 24 k-points, bands at 76 k-points): 9 s on 16 vCPUs (Intel Xeon).", "r²SCAN single point with band energies (12 atoms, 24 k-points, bands at 18 k-points): 7 s on 4 vCPUs (AMD EPYC).", "r²SCAN+SOC single point with band energies (12 atoms, 24 k-points, with a search for the band edges over many further k-points): 18 s on 16 vCPUs (Intel Xeon).", "Together these used 8.8 vCPU-minutes."]}}